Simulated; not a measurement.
{"formula": "MnFe8", "space_group": "I4/mmm", "property": "vacancy", "of": {"defect": "Fe vacancy", "site": ["Fe", "8h", 0.3297, 0.3297, 0], "charge": 0}, "method": {"name": "r²SCAN supercell, relaxed in a fixed cell", "program": "dft", "known_error": "In 25 pure metals the vacancy's energy was 0.3 eV from the measured one on average and up to 1.1 eV off; no alloy or metallic compound was checked, and of magnetic compounds only two oxides, whose O vacancies were 0.3 and 0.9 eV too high."}, "notes": ["It is in a ferrimagnetic supercell of 72 atoms that repeats every 10.4 Å.", "An element's sites are numbered in the order in which the structure lists them.", "The remaining notes are on the crystal's structure and ground state.", "r²SCAN puts the magnetic metals Cr, Fe and Co too low in energy beside many of their compounds, so one that has been made can seem unstable, most of all where that element is among its competing phases.", "r²SCAN can give a metal moments that are too large, or that the real one lacks, and can choose the wrong order."], "caution": "Some of these results are doubtful; see the notes after them.", "structure": {"cell": {"a": 8.434, "c": 3.007}, "sites": [["Mn", "2a", 0, 0, 0], ["Fe", "8h", 0.3297, 0.3297, 0], ["Fe", "8i", 0.3335, 0, 0]], "relaxed_in": "r²SCAN", "starting_structure": "a calculated one from the Alexandria database"}, "values": {"formation_energy_with_its_atom_put_in_its_element_eV": 1.73, "the_same_with_no_atom_moved_eV": 1.97, "element_as": "ferromagnetic bcc Fe (space group Im-3m)", "change_of_net_moment_muB": -2.4}, "ground_state": {"method": "r²SCAN", "program": "dft", "energy_above_hull_meV_per_atom": 47, "magnetic_order": "ferrimagnetic"}, "notes_on_the_results": {"notes": ["Of the sites that DFT relaxed, the cheapest is Fe1.", "Relaxing moves the nearest atoms: 10 Fe by between 0.14 Å inwards and 0.03 Å outwards; 2 Mn by 0.12 Å inwards.", "A learned potential (PET-OMat) gave DFT its first guesses, and found no other low minimum by pushing the atoms around this vacancy. Also relaxed: Fe2, 0.42 eV higher (its largest move is Fe's 0.12 Å). That comparison is only on the relaxation's coarser k-points.", "The crystal lies above a mixture that has elemental Fe, so Fe's chemical potential in it may be above the element's, which would raise the energy by as much.", "The remaining notes are on the crystal's structure and ground state.", "The crystal's relaxation moved far from the starting structure."]}, "run_times": {"this_property": ["The learned potential PET-OMat, relaxations of a supercell with a vacancy (71 atoms, 2 defect positions): 30 s on 16 vCPUs (AMD EPYC).", "r²SCAN relaxation in a fixed cell, 3 runs (3×3×3 k-mesh, spin-polarised, 4 steps): from 1.9 min to 2.2 min (both of those: 71 atoms) on 16 vCPUs (AMD EPYC), summing to 6.3 min.", "r²SCAN single point, 2 runs (9 atoms, spin-polarised): 31 s (1,536 k-points) and 32 s (216 k-points) on 4 vCPUs (AMD EPYC 9R45).", "r²SCAN single point, 3 runs (71 atoms, spin-polarised): from 94 s (3×3×3 k-mesh) to 7.5 min (192 k-points) on 16 vCPUs (AMD EPYC), summing to 11 min.", "Together these used 4.7 vCPU-hours.", "Its runs, timed or not, include those on the perfect crystal, but not any shared ones behind its element's energy."]}}